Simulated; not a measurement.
{"formula": "Co5Ni", "space_group": "P-62m", "property": "magnetocrystalline anisotropy and orbital moments", "method": {"name": "r²SCAN with spin–orbit coupling, in the projected form, by second variation, summed by tetrahedra, without the spins' canting", "program": "dft", "known_error": "On 20 ferromagnetic metals in our tests, given their measured structures and orders, it had the measured easy direction for 16 and the anisotropy constant within a factor of two for 10, but another order can reverse its sign. r²SCAN has no unique form for spins that can tilt. On 60 random magnets with small cells, in the DFT code but with smearing, older PAW data and coarser k-meshes, the spin–orbit part in its multicollinear form, which we trust less, differed from the projected form's by a median of 21%, and had the other sign for 6."}, "notes": ["The anisotropy is for 0 K, and includes the dipolar energy. We haven't tested the orbital moments against measurements.", "An element's sites are numbered as they come in the structure.", "The remaining notes are on the crystal's structure and ground state.", "r²SCAN puts the magnetic metals Cr, Fe and Co too low in energy beside many of their compounds, so one that has been made can seem unstable, most of all where that element is among its competing phases.", "r²SCAN can give a metal moments that are too large, or that the real one lacks, and can choose the wrong order."], "values": {"anisotropy_constant_MJ_per_m3": -0.47, "anisotropy_energy_meV_per_magnetic_atom": -0.031, "easy_plane_at_right_angles_to": "c", "direction_is_clear_of_the_k_point_error": true, "field_that_turns_it_out_of_the_plane_T": 0.68, "spin_magnetisation_T": 1.74, "orbital_moments_μB": {"spins along c": {"Co1": 0.076, "Co2": 0.081, "Ni": 0.048}, "spins along a": {"Co1": 0.08, "Co2": 0.082, "Ni": 0.041}}}, "structure": {"cell": {"a": 4.286, "c": 3.997}, "sites": [["Co", "2c", "1/3", "2/3", 0], ["Co", "3g", 0.3331, 0, 0.5], ["Ni", "1a", 0, 0, 0]], "relaxed_in": "r²SCAN", "starting_structure": "a calculated one from the Alexandria database"}, "ground_state": {"method": "r²SCAN", "program": "dft", "energy_above_hull_meV_per_atom": 23, "magnetic_order": "ferromagnetic"}, "notes_on_the_results": {"notes": ["Spin–orbit coupling is added to the collinear state by second variation. In r²SCAN the spin moments within atomic spheres are Co1 1.89, Co2 1.91, Ni 0.75 μB. The magnetic atoms are taken to be those of Co1, Co2 and Ni.", "The spins lie in the plane at right angles to c. Along c they cost 0.0312 meV per magnetic atom more, so K = −0.47 MJ/m³, to within about 0.10 from the k-points and how they are summed.", "In meV per magnetic atom, the energy along a less that along c is made of −0.0180 from spin–orbit coupling in second variation with smearing, −0.0137 from removing the smearing and +0.0005 from the dipolar fields between the atoms (without a sample's shape). Half the change in each element's spin–orbit energy is Co −0.0480, Ni +0.0300. That splits what two elements cause together equally between them, and would add up to the first part if second order were exact. The shares leave out what removing the smearing adds, so they are at best a rough guide to which element causes the anisotropy.", "Orbital moments are means over a site's atoms, projected on orthogonalised (Löwdin) atomic orbitals, in second variation, and positive where parallel to the atom's spin.", "As a magnet it has no easy axis, and so no magnetic hardness.", "The dipolar part is summed over the spin density of the run without spin–orbit coupling. It leaves out each atom's field on itself, taking an atom to be all the points that lie nearest to it. With touching spheres as the atoms, it would be +0.0006 meV per magnetic atom, in place of +0.0005.", "In its projected form, r²SCAN sees the spin density only along the direction that is being tested, so a tilt of the spins away from that direction has no exchange field. Symmetry lets the spins cant when they lie along some of these directions. The projected form leaves out the energy of that canting, which can exceed the whole anisotropy, and reverse its sign.", "The finest k-mesh has 21,870 points. The directions' energies are summed on it by tetrahedra, which have no smearing but converge more slowly with the k-mesh. The density, the spin and orbital moments and the elements' shares have a Gaussian smearing of 0.1 eV. The PAW data and the cutoff, of 561 eV, are the defaults of the DFT code."]}, "run_times": {"this_property": ["r²SCAN single point (6 atoms, 810 k-points, spin-polarised): 18 s on 4 vCPUs (Intel Xeon).", "NumPy and SciPy, dipolar sum over the spin density: 2 s on 4 vCPUs (Intel Xeon).", "r²SCAN single point with force-theorem magnetic anisotropy, continued from the converged state, 2 runs (6 atoms, 810 k-points, spin-polarised): 2.8 min (6,480-point k-mesh for the non-self-consistent bands) and 5.3 min (21,870-point k-mesh for the non-self-consistent bands) on 4 vCPUs (Intel Xeon).", "Together these used 33 vCPU-minutes."]}}